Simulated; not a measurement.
{"formula": "SrRuSn2", "space_group": "P2_1/m", "property": "orbital make-up of the electronic states", "method": {"name": "r²SCAN, with Löwdin's projections of the states", "program": "our DFT code", "known_error": "In our tests on 61 crystals, our DFT code and VASP agreed within 0.05 eV on a centre and 1 point on a share nine times in ten, but another choice of orbitals often changes a share by 10 to 60% of itself, and typically moves a centre by 0.1 eV, or by 0.3 for an early metal's d and 0.7 for a metal's p."}, "notes": ["Our DFT code projects the states on free atoms' orbitals, made orthogonal by Löwdin's method, and our own script averages over energy, so counts and shares are approximate.", "A shell's centre is the mean energy of the middle 80% of its filled states, over all its element's atoms, and its marks are the means around their 10% and 90% points. Its count includes its share of the bonds, so a formally empty shell has one too.", "Energies are from the Fermi level, and states are counted down to −12 eV, or −17 for Sn 5s and Sn 5p. A shell may have gaps between its marks, so its centre is a mean and needn't be a level. Weight in a distant band can pull a mark far out, and the centre too.", "Densities of states are of both spins, and are converged to about 5%, except beside narrow peaks and in dips. Those at the Fermi level are averaged over about 0.1 eV, so beside a steep edge they take in its tail.", "The rest of the states lies in shells that aren't named, such as most elements' outer s, or in no orbital, as between the atoms. Most metals' empty p shells aren't projected on, so their neighbours' counts and shares take in part of that weight.", "The empty d shell of Sr is projected on for the shares, and not for the counts.", "The d shell of Sr is wide enough to take in part of the neighbours' states, so its weight at the Fermi level can be too high.", "These states are calculated without spin–orbit coupling, which would split Sn 5p."], "values": {"filled_shells": {"Ru 4d": {"electrons_per_atom": 7.7, "centre_eV": -1.87, "lower_mark_eV": -3.9, "upper_mark_eV": -0.6}, "Sn 5s": {"electrons_per_atom": 1.5, "centre_eV": -7.53, "lower_mark_eV": -9.2, "upper_mark_eV": -4.0}, "Sn 5p": {"electrons_per_atom": 2.9, "centre_eV": -2.56, "lower_mark_eV": -5.6, "upper_mark_eV": -0.6}}, "states_at_the_fermi_level_per_eV_per_atom": 0.49, "mean_states_per_eV_per_atom_in_ranges_from_the_fermi_level": {"−1.5 to 0 eV": 0.84, "−0.3 to 0 eV": 0.57, "0 to 0.3 eV": 0.43, "0 to 1.5 eV": 0.48}, "shares_at_the_fermi_level_percent": {"Ru 4d": 41, "Sn 5p": 30, "Sr 4d": 19, "Sn 5s": 4, "the rest": 5}, "states_at_the_fermi_level_per_eV_per_atom_of_its_element": {"Sr 4d": 0.38, "Ru 4d": 0.81, "Sn 5s": 0.044, "Sn 5p": 0.29}}, "structure": {"cell": {"a": 4.988, "b": 4.77, "c": 9.051, "beta": 105.22}, "sites": [["Sr", "2e", 0.0845, 0.25, 0.2072], ["Ru", "2e", 0.2286, 0.25, 0.6043], ["Sn", "2e", 0.4502, 0.25, 0.8962], ["Sn", "2e", 0.6905, 0.25, 0.4977]], "relaxed_in": "r²SCAN", "starting_structure": "a calculated one from the Alexandria database"}, "ground_state": {"method": "r²SCAN", "program": "our DFT code", "energy_above_hull_meV_per_atom": 50, "magnetic_order": "none"}, "notes_on_the_results": {"notes": ["Within 1.5 eV of the Fermi level the density of states, per eV and atom and averaged over about 0.1 eV, is highest (1.19) at −1.35 eV. It stays above half of that from −2.78 to −0.18 eV, which reaches beyond those 1.5 eV. Within 1.5 eV of the Fermi level it is lowest (0.31) at +0.80 eV."]}, "run_times": {"this_property": ["Our DFT code, r²SCAN single point with density of states, 2 runs (8 atoms, 256 k-points, 1,568-point k-mesh for the density of states): 33 to 35 s each on 16 vCPUs (AMD EPYC).", "Of these, the runs added for the analysis of the shells (methods run: r²SCAN) used 8.8 vCPU-minutes.", "Of these, the runs added for the analysis of the Fermi level (methods run: r²SCAN) used 9.3 vCPU-minutes.", "A calculation may also rest on runs that weren't added for it."]}}